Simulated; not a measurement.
{"formula": "BaTiO3", "space_group": "Pm-3m", "property": "relaxed structure and ground state", "method": {"name": "vdW-DF-cx", "program": "VASP 6.6.1", "in_general": "The crystal is relaxed with density functional theory in VASP, a plane-wave PAW code, using vdW-DF-cx, a nonlocal van der Waals functional, with spin. DFT starts from a learned potential's guess (PET-MAD or PET-OMat) where that lies near the starting structure, and from the starting structure too where the guess goes far. A few collinear magnetic orders are tried wherever a moment survives, and the relaxation keeps the starting symmetry unless such an order lowers it. All this is at 0 K, for perfectly ordered crystals, without zero-point energy, spin–orbit coupling or a Hubbard U. VASP gives the energies, forces and stresses, and our own optimiser moves the atoms and the cell, with the stress corrected for the finite cutoff."}, "values": {"volume_Å3_per_atom": 12.59, "density_g_per_cm3": 6.15, "formation_energy_eV_per_atom": -3.309, "band_gap_eV": 1.82, "least_direct_gap_eV": 1.91, "magnetic_order": "none"}, "structure": {"cell": {"a": 3.978}, "sites": [["Ba", "1a", 0, 0, 0], ["Ti", "1b", 0.5, 0.5, 0.5], ["O", "3c", 0, 0.5, 0.5]], "relaxed_in": "vdW-DF-cx", "starting_structure": "a calculated one from the Materials Project", "before_relaxation": {"space_group": "Pm-3m", "cell": {"a": 3.993}, "sites": [["Ba", "1a", 0, 0, 0], ["Ti", "1b", 0.5, 0.5, 0.5], ["O", "3c", 0, 0.5, 0.5]]}}, "measured": ["Measured at 298 K, in space group P4mm: a = 3.990 Å and c = 4.023 Å (Aimi et al., Journal of the Ceramic Society of Japan, 2020; COD 1559964). The relaxed volume is 1.7% smaller. The relaxed crystal is more symmetric than the measured one: its cell's shape differs by strains of up to 0.6%, and its atoms are displaced by up to 0.11 Å."], "notes_on_the_results": {"notes": ["Relaxed BaTiO₃: space group Pm-3m, 5 atoms in the primitive cell, 12.59 Å³ per atom, 6.15 g/cm³", "Neighbours: Ba has 12 O at 2.81 Å [BaO₁₂ cuboctahedron]. Ti has 6 O at 1.99 Å [TiO₆ octahedron]. O has 2 Ti at 1.99 Å (180° apart) and 4 Ba at 2.81 Å. The shortest Ba–Ti distance is 3.45 Å, Ba–Ba 3.98 Å and Ti–Ti 3.98 Å.", "Formation energy: −3.309 eV per atom, from bcc Ba (space group Im-3m), ω-Ti (space group P6/mmm; vdW-DF-cx puts this form 14 meV per atom lower than hcp Ti) and O₂ molecules.", "Magnetism: no moments survive from a start with parallel spins.", "Band gap (vdW-DF-cx): 1.82 eV, indirect, from R to Γ. The least direct gap is 1.91 eV, at Γ."]}, "run_times": {"this_calculation": ["The learned potential PET-MAD, first guess at the structure, which DFT may not use (5 atoms): 10 s on 4 vCPUs (AMD EPYC).", "VASP, vdW-DF-cx single point, 2 runs (5 atoms): 22 s (5×5×5 k-mesh, spin-polarised, light settings) and 25 s (500 k-points) on 16 vCPUs (Intel Xeon).", "The learned potential PET-OMat, finite-difference Hessian to precondition DFT's relaxation (5 atoms): 11 s on 4 vCPUs (AMD EPYC).", "VASP, vdW-DF-cx relaxation (5 atoms, 5×5×5 k-mesh, 2 steps): 22 s on 16 vCPUs (AMD EPYC).", "VASP, vdW-DF-cx single point with band energies (5 atoms, 128 k-points, bands at 49 k-points): 28 s on 16 vCPUs (AMD EPYC).", "Together these used 27 vCPU-minutes."]}}